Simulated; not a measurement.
{"formula": "ZrRhGe", "space_group": "Pnma", "property": "electron–phonon coupling and superconductivity", "method": {"name": "Harmonic phonons and their coupling to the electrons by linear response in r²SCAN, without spin–orbit coupling, and then the isotropic Eliashberg equations, with an assumed μ* of 0.13, the conventional value (arXiv:cond-mat/9604124), which we take at the phonons' root mean square energy", "program": "dft", "known_error": "In our tests on 39 superconductors it gave 0.3 to 5.5 times the measured transition temperature, and typically 1.3 times, on 20 its λ was typically 1.5 times the value inferred from experiment, and a few metals that hardly superconduct, or don't, got transitions of up to 12 K."}, "notes": ["The mesh of phonons stands for a supercell 11 Å wide. The electrons' smearing of 0.4 eV, with which the phonons were calculated, can hide a weak charge-density wave. For the sums over the Fermi surface, the phonons and their coupling were interpolated onto a much denser mesh.", "With an eighth of the points on the mesh for the Fermi surface, λ comes out within 1%, and the transition within 0.1 K. The full mesh's density of states is within 3% of the converged one. The phonons' own mesh wasn't refined. At q = (0, 0, 0.5), q = (0, 0.5, 0.5), q = (0.5, 0, 0.5) and q = (0.5, 0.5, 0.5) in the reciprocal axes of the cell that is given, where a distortion would double the primitive cell, the phonons are merely interpolated, so an instability there could be missed.", "Our own script gets the gap at 0 K, which is Δ and not 2Δ, from the isotropic transition by Mitrović's fit, the coherence length from that gap, and the penetration depth from λ and the plasma energy, as means over directions for a crystal without defects."], "caution": "The crystal's structure or ground state is in some doubt; see the notes after the results.", "values": {"electron_phonon_coupling_lambda": 0.62, "lambda_by_the_element_that_moves": {"Zr": 0.22, "Rh": 0.23, "Ge": 0.17}, "three_lowest_branches_share_of_lambda_percent": 17, "most_strongly_coupled_share_of_the_zone_that_gives_half_of_lambda_percent": 46, "superconducting_temperature_K": 3.0, "superconducting_temperature_at_other_mu_star_K": {"0.10": 4.3, "0.16": 1.9}, "superconducting_temperature_anisotropic_K": 3.1, "superconducting_temperature_by_mcmillans_formula_K": 3.2, "superconducting_temperature_by_allen_and_dynes_formula_K": 3.3, "superconducting_gap_meV": 0.46, "gap_spread_percent": 39, "london_penetration_depth_nm": 82, "coherence_length_nm": 90, "sommerfeld_coefficient_with_phonon_enhancement_mJ_per_K2_per_mol_of_formula_units": 6.9, "states_of_both_spins_at_fermi_level_per_eV_per_atom": 0.6, "plasma_energy_eV": 3.1, "root_mean_square_fermi_speed_1e6_m_per_s": 0.32, "coupling_weighted_logarithmic_mean_phonon_energy_meV": 16, "coupling_weighted_root_mean_square_phonon_energy_meV": 18, "lambda_times_mean_square_phonon_energy_meV2": 190, "phonon_energy_below_which_half_of_lambda_lies_meV": 16, "highest_phonon_energy_meV": 34}, "structure": {"cell": {"a": 6.628, "b": 3.998, "c": 7.569}, "sites": [["Zr", "4c", 0.0212, 0.25, 0.1922], ["Rh", "4c", 0.1449, 0.25, 0.5669], ["Ge", "4c", 0.2664, 0.25, 0.8858]], "relaxed_in": "r²SCAN", "starting_structure": "a calculated one from the Materials Project"}, "ground_state": {"method": "r²SCAN", "program": "dft", "energy_above_hull_meV_per_atom": 0, "magnetic_order": "none"}, "notes_on_the_results": {"notes": ["The anisotropic transition temperature is from equations that let the gap vary over the Fermi surface, and follow the density of states away from the Fermi level. At a quarter of that temperature, the middle 90% of the states at the Fermi level have gaps of 0.39 to 0.57 meV, a spread of 39% of their mean.", "The remaining notes are on the crystal's structure and ground state.", "Learned potentials relaxed some other structures of this formula and put them higher, and DFT didn't calculate them, so one may still be lower."]}, "run_times": {"this_property": ["r²SCAN single point (12 atoms, 54 k-points): 9 s on 4 vCPUs (AMD EPYC).", "r²SCAN single point (12 atoms, 450 k-points): 11 s on 16 vCPUs (AMD EPYC).", "r²SCAN relaxation (12 atoms, 200 k-points, 3 steps): 11 s on 16 vCPUs (AMD EPYC).", "r²SCAN DFPT electron–phonon coupling with its ground state, Boltzmann resistivity and Eliashberg equations (12 atoms, 216 k-points, 8-point q-mesh, 4,096-point fine k- and q-mesh): 57 min on 60 vCPUs (Intel Xeon).", "Together these used 57 vCPU-hours."]}}